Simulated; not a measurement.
{"formula": "Sr2LaMg9", "space_group": "R-3m", "property": "surface energy and work function", "of": {"face": "(0 1 -1 2)", "termination": "3 Mg, with Sr at 0.27 Å beneath it as cut"}, "method": {"name": "r²SCAN on a slab", "program": "dft", "known_error": "In our r²SCAN tests, work functions were 0.2 eV too low on average and up to 0.7 (37 faces of 16 crystals), and five elements' mean surface energies within 21% of measurement; compounds' are untested."}, "notes": ["The surface stress is rough: in our test on one face of a metal, it went from 0.8 to 1.9 N/m with the mesh and the thickness.", "The cut breaks 14.8 Mg–Mg (3.06 to 3.62 Å), 11.8 Sr–Mg (3.64 to 3.82 Å), 8.9 La–Mg (3.62 to 3.99 Å) and 3.0 Sr–Sr (3.92 Å) bonds per nm², for the two new faces together.", "The slab is bare and stoichiometric. A learned potential (PET-OMat) chose its cut and starting positions, from which r²SCAN relaxed it. A reconstruction may have been missed, and no other thickness was tried."], "structure": {"cell": {"a": 6.269, "c": 30.446}, "sites": [["Sr", "6c", 0, 0, 0.1418], ["La", "3a", 0, 0, 0], ["Mg", "3b", 0, 0, 0.5], ["Mg", "6c", 0, 0, 0.3337], ["Mg", "18h", 0.1661, 0.8339, 0.2524]], "relaxed_in": "r²SCAN", "starting_structure": "a calculated one from the Alexandria database", "slab": {"atoms": 36, "thickness_A": 15.3, "surface_cell": {"a": 6.27, "b": 10.77, "gamma": 90.0}}}, "values": {"surface_energy_J_per_m2": 0.68, "work_function_eV": 3.14, "tensile_surface_stress_averaged_over_directions_N_per_m": 0.5, "outer_atoms_move_out_from_slab_middle_A": {"Mg": -0.17}}, "ground_state": {"method": "r²SCAN", "program": "dft", "energy_above_hull_meV_per_atom": 30, "magnetic_order": "none"}, "run_times": {"this_property": ["The learned potential PET-OMat, first guess at the structure, which DFT may not use (12 atoms): 15 s on 4 vCPUs (AMD EPYC).", "The learned potential PET-OMat, screening and relaxations of candidate slabs, 3 runs (at most 112 atoms): from 51 s (1 face) to 6.3 min (12 faces) on 16 vCPUs (AMD EPYC), summing to 8.1 min.", "r²SCAN relaxation in a fixed cell, 5 runs (cell with vacuum, 4 steps): from 38 s (24 atoms, 36 k-points) to 3.3 min (48 atoms, 24 k-points) on 16 vCPUs, summing to 9.1 min.", "r²SCAN single point, 10 runs: from 13 s (12 atoms, 567 k-points) to 2.5 min (24 atoms, 390 k-points) on 16 vCPUs, summing to 12 min.", "Together these used 7.9 vCPU-hours.", "These runs were for 5 cuts of its faces together."]}}